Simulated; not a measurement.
{"formula": "BaAlH5", "space_group": "Pna2_1", "property": "effective masses", "method": {"name": "r²SCAN without spin–orbit coupling or phonons, as the bare bands' conductivity masses, averaged over each edge's carriers at 300 K", "program": "The DFT code and BoltzTraP2 26.3.1", "known_error": "In our tests against HSE06 with spin–orbit coupling, r²SCAN's mean masses were 8% off for the electrons of 12 semiconductors and 13% off for the holes of nine, which were mostly too light."}, "notes": ["A carrier's mass is the harmonic mean over directions.", "The distance to the next band is the least at one k-point, among the states within 0.1 eV of the edge.", "Coordinates of k are in the reciprocal axes of the conventional cell.", "The remaining notes are on the crystal's structure and ground state.", "The gap in r²SCAN is typically 20 to 30% too narrow, by our tests."], "values": {"electron_mass_mₑ": 0.83, "electron_masses_by_direction_mₑ": {"along a": 0.72, "along c": 0.89, "along b": 0.9}, "electron_density_of_states_mass_mₑ": 2.9, "effective_density_of_conduction_states_at_300_K_per_cm3": 1.2e+20, "conduction_bottom_at": "near k = (0.47, 0.26, 0.1)", "distance_to_the_next_conduction_band_eV": 0.0, "hole_mass_mₑ": 0.78, "hole_masses_by_direction_mₑ": {"along b": 0.59, "along a": 0.88, "along c": 0.99}, "hole_density_of_states_mass_mₑ": 1.3, "effective_density_of_valence_states_at_300_K_per_cm3": 3.6e+19, "valence_top_at": "near k = (0, 0, 0.4)", "distance_to_the_next_valence_band_eV": 0.0}, "structure": {"cell": {"a": 9.171, "b": 7.039, "c": 5.084}, "sites": [["Ba", "4a", 0.1864, 0.1549, 0], ["Al", "4a", 0.0409, 0.6535, 0.0264], ["H", "4a", 0.0078, 0.5524, 0.3473], ["H", "4a", 0.0781, 0.7865, 0.7534], ["H", "4a", 0.0843, 0.8421, 0.2308], ["H", "4a", 0.1406, 0.3038, 0.5219], ["H", "4a", 0.2062, 0.5436, 0.0408]], "relaxed_in": "r²SCAN", "starting_structure": "a calculated one from the Materials Project"}, "ground_state": {"method": "r²SCAN", "program": "dft", "energy_above_hull_meV_per_atom": 0, "magnetic_order": "none"}, "run_times": {"this_property": ["r²SCAN single point with band energies, 6 runs (28 atoms, 36 k-points): from 9 s (bands at 39 k-points) to 24 s (bands at 320 k-points) on 16 vCPUs, summing to 1.8 min.", "r²SCAN single point with band energies (28 atoms, 36 k-points, bands at 2 k-points): 10 s on 4 vCPUs (AMD EPYC).", "BoltzTraP2, band interpolation and Boltzmann transport (28 atoms, 5 bands, 642 irreducible k-points): 14 s on 4 vCPUs (Intel Xeon).", "Together these used 30 vCPU-minutes."]}}